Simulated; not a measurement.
{"formula": "Y4Ru3Zn", "space_group": "P4/mmm", "property": "Mössbauer parameters", "of": {"nucleus": "99Ru"}, "method": {"name": "r²SCAN", "program": "dft", "known_error": "In our tests its isomer shifts missed 11 measured ones by 0.06 mm/s on average, of a range of 1.9."}, "notes": ["The parameters are for atoms at rest. Velocities are for the γ ray of 89.4 keV. The coupling is eQVzz, for the excited level's tabulated quadrupole moment Q of +231 mb (Stone, IAEA, INDC(NDS)-0833, 2021). A site's number counts its element's sites in the structure's order.", "The isomer shift is against Ru metal, from the density at the nucleus by a straight line that is fitted to the measured shifts of 11 sites. Four of those are complex ions, which we calculated in salts of our own choice. We haven't compared this nucleus's calculated couplings with measured ones."], "values": {"sites": {"Ru1": {"isomer_shift_mm_per_s": -0.2, "quadrupole_coupling_mm_per_s": -0.13, "Vzz_1e21_V_per_m2": -1.72, "asymmetry": 0, "Vzz_axis": "along c"}, "Ru2": {"isomer_shift_mm_per_s": -0.07, "quadrupole_coupling_mm_per_s": -0.43, "Vzz_1e21_V_per_m2": -5.5, "asymmetry": 0, "Vzz_axis": "along c"}, "Ru3": {"isomer_shift_mm_per_s": -0.07, "quadrupole_coupling_mm_per_s": 0.37, "Vzz_1e21_V_per_m2": 4.83, "asymmetry": 0, "Vzz_axis": "along c"}}, "mean_isomer_shift_mm_per_s": -0.11}, "structure": {"cell": {"a": 4.836, "c": 6.903}, "sites": [["Y", "4i", 0, 0.5, 0.2419], ["Ru", "1a", 0, 0, 0], ["Ru", "1b", 0, 0, 0.5], ["Ru", "1c", 0.5, 0.5, 0], ["Zn", "1d", 0.5, 0.5, 0.5]], "relaxed_in": "r²SCAN", "starting_structure": "a calculated one from the Alexandria database"}, "ground_state": {"method": "r²SCAN", "program": "dft", "energy_above_hull_meV_per_atom": 0, "magnetic_order": "none"}, "notes_on_the_results": {"notes": ["By Löwdin's projections, Ru1's d orbitals hold 7.54 electrons, and dxy + dx²−y² − (dxz + dyz)/2 − dz² is −0.03, with z along the axis of Vzz; Ru2's d orbitals hold 7.62 electrons, and dxy + dx²−y² − (dxz + dyz)/2 − dz² is +0.03, with z along the axis of Vzz; Ru3's d orbitals hold 7.58 electrons, and dxy + dx²−y² − (dxz + dyz)/2 − dz² is −0.01, with z along the axis of Vzz. These counts move charge from anions to cations, so they compare only between sites with like neighbours, and to about 0.03 electron. A positive imbalance makes Vzz more positive, but uneven p orbitals, which aren't counted, often outweigh it."]}, "run_times": {"this_property": ["r²SCAN single point with electric field gradients (8 atoms, 2,304 k-points): 14 s on 16 vCPUs (AMD EPYC).", "r²SCAN single point with electric field gradients (8 atoms, 1,210 k-points): 16 s on 4 vCPUs (AMD EPYC).", "r²SCAN single point (8 atoms, 500 k-points): 11 s on 4 vCPUs (AMD EPYC).", "Together these used 5.5 vCPU-minutes."]}}